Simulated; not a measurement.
{"material": "amorphous Ge₁₆Se₇₅S₉", "nominal_atomic_percent": {"Ge": 16.0, "S": 9.0, "Se": 75.0}, "how_its_cells_were_made": "A learned potential (a NEP) cooled 6 melts of about 100 atoms (starting temperature 1200 K) at 0.7 K/ps, under 0.3 GPa, and another, PET-MAD, annealed them. VASP, in r²SCAN+rVV10 without spin, then relaxed each glass's atoms and volume at 0 K. The melts were cooled under a load, which was chosen to bring six trial glasses near their measured densities. So fast a quench leaves more disorder than a real glass has, and the composition may really crystallise or unmix.", "cell": "Number 6 of 6. One cell's values scatter about the glass's.", "atoms_in_the_cell": {"Ge": 16, "S": 9, "Se": 75}, "structure": {"method": "A learned potential's quench, last relaxed in r²SCAN+rVV10 by our DFT code.", "cubic_cell_side_angstrom": 14.539, "positions_angstrom": {"Ge": [[10.37, 11.89, 5.78], [11.82, 9.62, 7.29], [5.81, 14.42, 7.7], [10.39, 4.22, 3.4], [1.41, 1.99, 0.15], [8.72, 13.47, 3.82], [0.26, 9.67, 5.39], [0.19, 13.99, 12.61], [9.65, 13.31, 0.57], [8.55, 1.78, 1.53], [11.77, 3.0, 6.2], [3.38, 4.7, 0.36], [7.6, 8.73, 0.55], [9.96, 10.41, 13.06], [2.6, 1.71, 8.1], [5.06, 7.16, 13.3]], "S": [[13.02, 14.4, 11.19], [13.68, 8.21, 11.67], [3.89, 11.68, 2.23], [3.65, 6.88, 0.49], [7.14, 6.8, 14.04], [1.51, 1.25, 12.56], [2.87, 5.52, 4.9], [8.8, 12.0, 2.15], [10.51, 0.69, 1.36]], "Se": [[12.35, 5.27, 10.03], [14.34, 6.61, 10.36], [12.65, 2.96, 13.07], [11.36, 12.02, 14.13], [10.68, 8.14, 8.78], [4.9, 6.19, 4.54], [8.67, 4.15, 1.76], [2.04, 6.46, 6.77], [14.12, 7.33, 13.71], [8.03, 0.78, 7.86], [7.64, 10.55, 13.53], [13.98, 4.05, 3.68], [1.62, 3.53, 9.3], [11.58, 0.94, 12.48], [5.64, 12.4, 8.92], [10.69, 8.22, 13.62], [0.9, 13.33, 5.25], [4.51, 1.64, 5.05], [9.06, 9.61, 9.6], [10.98, 13.77, 4.5], [7.61, 1.66, 13.89], [7.03, 13.27, 10.63], [4.24, 9.32, 8.52], [1.25, 9.95, 1.09], [8.9, 13.64, 9.28], [14.08, 9.0, 7.55], [14.43, 13.46, 0.37], [9.02, 2.65, 10.95], [2.88, 7.85, 9.71], [13.66, 2.15, 5.02], [13.67, 9.27, 0.36], [4.74, 3.75, 13.2], [1.68, 14.14, 8.78], [4.0, 13.81, 13.65], [2.5, 8.88, 11.82], [3.39, 12.64, 11.68], [4.85, 1.78, 8.76], [4.9, 13.92, 5.56], [10.99, 9.72, 5.05], [1.62, 8.13, 2.61], [14.18, 7.98, 3.83], [7.97, 6.16, 10.57], [4.7, 9.35, 12.49], [11.48, 11.9, 7.85], [7.79, 6.44, 6.77], [6.71, 6.99, 8.81], [7.26, 0.74, 3.25], [7.81, 13.86, 13.65], [5.6, 10.86, 3.3], [11.59, 4.83, 12.17], [0.65, 4.76, 7.55], [2.29, 1.91, 5.72], [2.96, 10.9, 7.35], [10.41, 11.09, 10.85], [3.95, 3.53, 2.34], [4.35, 5.53, 11.7], [10.03, 3.51, 8.95], [13.91, 11.73, 4.54], [9.78, 2.6, 5.0], [6.0, 8.74, 2.32], [1.16, 11.92, 11.94], [5.26, 12.58, 0.62], [14.44, 14.11, 7.27], [11.88, 5.4, 6.49], [12.3, 3.87, 2.04], [1.07, 4.31, 14.53], [2.63, 9.79, 5.28], [6.46, 4.83, 5.76], [7.12, 3.9, 10.57], [3.5, 1.48, 1.24], [8.0, 12.13, 5.64], [11.74, 1.96, 8.32], [14.05, 1.06, 1.23], [10.65, 6.25, 4.63], [9.84, 8.38, 1.28]]}}, "density": {"method": "The volume that VASP's r²SCAN+rVV10 gave after the learned potential's quench.", "known_error": "It was about 4% under the measured density in 32 chalcogenide glasses and films.", "g_per_cm3": 3.98}, "thermal_conductivity": {"method": "Calculated by the harmonic theory of Allen and Feldman, in r²SCAN+rVV10 without spin, by our plane-wave PAW DFT code. That relaxed the cell's atoms again at its volume, to 0.003 eV/Å, and found its force constants by perturbation theory, at 300 eV and Γ. They were interpolated to 4×4×4 wavevectors, with the long-ranged forces of the Born charges. A mode's diffusivity sums its couplings to the others by the heat flux, and we gave that sum's delta function a Gaussian's standard deviation of 0.39 meV, which is four spacings of the lower half of the modes. The modes have Bose–Einstein statistics, and the structure is frozen at every temperature. Anharmonicity, the long free paths of sound waves, any electrons' heat and a film's interfaces are left out.", "known_error": "It usually reads low, and it failed its check on changes. For about 35 chalcogenide glasses and films at room temperature, it gave a median of about 0.75 of the measured value, and 0.6 to 1.15 for eight in ten. Most bulk selenides read about 0.7, as did Ge₂Sb₂Te₅, the best-measured film, while one laboratory's films and two Te-rich glasses mostly read high. It followed the changes among bulk Ge–Ga–Se glasses, but among like tellurides it did worse than assuming none. Other temperatures are unchecked, and many such glasses soften or crystallise below 600 K.", "at_300_k_w_per_m_k": 0.116, "along_x_y_and_z_at_300_k_w_per_m_k": [0.115, 0.111, 0.123], "by_temperature_w_per_m_k": {"100 K": 0.106, "150 K": 0.112, "200 K": 0.114, "250 K": 0.115, "300 K": 0.116, "400 K": 0.117, "500 K": 0.117, "600 K": 0.117}}, "dielectric_response": {"method": "Perturbation theory in r²SCAN+rVV10 by our DFT code, on one shifted k-point, with the ions' part from the harmonic modes at Γ. One soft mode can dominate that part in a cell.", "known_error": "These weren't checked against measurements, and defect levels in a quenched cell's gap can inflate them. In 99 chalcogenide cells the electronic constant was a median 6% above that of a method in VASP, and the static one 9%.", "electronic_dielectric_constant": 6.16, "static_dielectric_constant": 7.43, "mean_born_charges_e": {"Ge": 2.29, "S": -1.08, "Se": -0.36}}, "run_times": ["r²SCAN+rVV10 relaxation, perturbation theory with a field and Allen–Feldman sums in our DFT code (100 atoms): 1,004 s on 16 vCPUs (AMD EPYC)."]}